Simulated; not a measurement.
{"formula": "NiCr3(PO4)4", "space_group": "Pm", "property": "dielectric response", "method": {"name": "r²SCAN+U (U = 2.4 eV on Ni and 1 eV on Cr) finite displacements for the vibrations and the Born charges, by forces and Berry phases, and HSE06 perturbation theory for the electronic permittivity, at 0 K, in its magnetic order", "program": "dft", "known_error": "In our tests of this method on magnetic insulators in which HSE06 gave a value, most of them with a U, the electronic permittivity was typically 5% from the measured one (12 crystals, whose mean errors reached 10%), and the static one typically 7% (15, many measured at room temperature, whose mean errors reached 21%)."}, "notes": ["Perturbation theory here doesn't take r²SCAN with spin, so the electronic permittivity is HSE06's, on the same structure.", "The indices and the reflectance, at normal incidence, hold well below the gap and above the vibrations, and the polarisability is by Clausius and Mossotti's relation. A single permittivity is a mean over directions, and the single index and the reflectance follow from the mean electronic permittivity. The principal indices are listed lowest first, and the birefringence is their spread.", "Tensors have x along a and y in the plane of a and b, and a Born tensor is that of the atom at its site's listed position, with a row for each direction of the field. An element's sites are numbered in the structure's order.", "The listed frequencies are harmonic, at Γ and transverse, with each degenerate set given once. Stability away from Γ wasn't calculated.", "The static permittivity is for a cell that keeps its shape, so it leaves out any part from a piezoelectric strain.", "The remaining notes are on the crystal's structure and ground state.", "In our tests on oxides, the gap in r²SCAN with a U missed measured ones by 0.5 eV on average, and was about as often too wide as too narrow.", "r²SCAN+U can choose the wrong magnetic order, or give one to a crystal that really has none."], "caution": "Some of these results are doubtful; see the notes after them.", "values": {"static_permittivity": 7.95, "electronic_permittivity": 4.02, "ionic_permittivity": 3.93, "refractive_index": 2.0, "principal_refractive_indices": [1.9, 1.961, 2.142], "birefringence": 0.242, "reflectance_below_the_gap": 0.112, "electronic_polarisability_Å3_per_formula_unit": 30.9, "static_permittivity_tensor": [[6.86, 0, -0.13], [0, 9.84, 0], [-0.13, 0, 7.14]], "electronic_permittivity_tensor": [[3.66, 0, 0.09], [0, 4.59, 0], [0.09, 0, 3.8]], "born_charges_e": [{"site": "Ni", "mean": 2.18, "tensor": [[2.07, 0, -0.3], [0, 2.23, 0], [0.1, 0, 2.24]]}, {"site": "Cr1", "mean": 3.19, "tensor": [[3.42, 0, 0.4], [0, 2.38, 0], [0.35, 0, 3.78]]}, {"site": "Cr2", "mean": 3.65, "tensor": [[3.79, 0, -0.18], [0, 4.35, 0], [-0.86, 0, 2.81]]}, {"site": "Cr3", "mean": 3.55, "tensor": [[3.32, 0, 0.03], [0, 3.5, 0], [0.24, 0, 3.82]]}, {"site": "P1", "mean": 3.29, "tensor": [[1.72, 0, 0.72], [0, 6.84, 0], [0.24, 0, 1.31]]}, {"site": "P2", "mean": 4.39, "tensor": [[3.55, 0, 0.98], [0, 3.5, 0], [-1.59, 0, 6.11]]}, {"site": "P3", "mean": 3.94, "tensor": [[4.6, 0, 0.32], [0, 1.29, 0], [-0.12, 0, 5.95]]}, {"site": "P4", "mean": 3.45, "tensor": [[3.59, 0, -0.04], [0, 3.36, 0], [0.42, 0, 3.4]]}, {"site": "O1", "mean": -1.97, "tensor": [[-2.54, 0, 0.71], [0, -0.63, 0], [2.08, 0, -2.75]]}, {"site": "O2", "mean": -0.99, "tensor": [[-1.03, 0, -0.27], [0, -1.35, 0], [0.16, 0, -0.59]]}, {"site": "O3", "mean": -1.02, "tensor": [[-0.7, 0, -0.21], [0, -0.95, 0], [-0.35, 0, -1.4]]}, {"site": "O4", "mean": -2.16, "tensor": [[-1.09, 0, -0.66], [0, -1.17, 0], [0.19, 0, -4.23]]}, {"site": "O5", "mean": -2.15, "tensor": [[-1.2, 0, -0.24], [0, -0.82, 0], [-0.15, 0, -4.43]]}, {"site": "O6", "mean": -1.5, "tensor": [[-1.16, 0, 0.04], [0, -0.85, 0], [0, 0, -2.48]]}, {"site": "O7", "mean": -1.74, "tensor": [[-2.62, 0, -0.98], [0, -0.97, 0], [-1.04, 0, -1.63]]}, {"site": "O8", "mean": -1.97, "tensor": [[-3.21, 0, 1.25], [0, -0.61, 0], [1.38, 0, -2.1]]}, {"site": "O9", "mean": -1.39, "tensor": [[-1.44, 0.32, -0.5], [-0.42, -1.05, -0.5], [-0.73, -0.04, -1.68]]}, {"site": "O10", "mean": -1.77, "tensor": [[-1.63, 0.41, 0.36], [0.43, -2.49, 0.4], [0.53, -0.1, -1.19]]}, {"site": "O11", "mean": -1.92, "tensor": [[-1.45, 1.01, -0.05], [0.57, -4.09, 0.94], [0.29, -0.36, -0.2]]}, {"site": "O12", "mean": -1.99, "tensor": [[-1.73, -0.28, -0.59], [-0.12, -2.43, 0.57], [-0.61, 0.11, -1.82]]}], "infrared_active_frequencies_cm-1": [86, 119, 157, 165, 178, 179, 190, 197, 199, 211, 216, 230, 236, 249, 258, 272, 279, 282, 298, 299, 302, 308, 328, 332, 342, 345, 352, 355, 377, 379, 394, 397, 415, 423, 431, 455, 466, 496, 513, 527, 537, 538, 542, 558, 559, 564, 567, 582, 589, 638, 655, 659, 699, 792, 855, 863, 894, 911, 917, 936, 959, 1061, 1074, 1085, 1094, 1097, 1144, 1158, 1201], "permittivity_that_each_adds": [0.02, 0.01, 0.04, 0.01, 0.07, 0.03, 0.08, 0.05, 0.01, 0.07, 0.03, 0.01, 0.01, 0.23, 0.02, 0.01, 0.02, 0.01, 0.04, 0.03, 0.14, 0.01, 0.01, 0.03, 0.02, 0.16, 0.03, 0.05, 0.02, 0.03, 0.1, 0.03, 0.02, 0.0, 0.48, 0.21, 0.17, 0.02, 0.1, 0.0, 0.1, 0.05, 0.09, 0.01, 0.02, 0.01, 0.02, 0.02, 0.01, 0.14, 0.03, 0.06, 0.03, 0.27, 0.01, 0.1, 0.05, 0.01, 0.02, 0.01, 0.0, 0.01, 0.1, 0.05, 0.07, 0.09, 0.0, 0.03, 0.12], "other_optical_frequencies_cm-1": [], "highest_polar_longitudinal_frequency_cm-1": 1302}, "structure": {"cell": {"a": 4.692, "b": 5.639, "c": 9.756, "beta": 90.37}, "sites": [["Ni", "1a", 0.0305, 0, -0.0021], ["Cr", "1a", 0.4252, 0, 0.5012], ["Cr", "1b", 0.528, 0.5, 0.0453], ["Cr", "1b", 0.9223, 0.5, 0.5406], ["P", "1a", 0.5611, 0, 0.1843], ["P", "1a", 0.8638, 0, 0.6826], ["P", "1b", 0.0955, 0.5, 0.8627], ["P", "1b", 0.3586, 0.5, 0.359], ["O", "1a", 0.1809, 0, 0.6566], ["O", "1a", 0.2443, 0, 0.1679], ["O", "1a", 0.6506, 0, 0.3333], ["O", "1a", 0.7979, 0, 0.8318], ["O", "1b", 0.1462, 0.5, 0.7102], ["O", "1b", 0.2884, 0.5, 0.2074], ["O", "1b", 0.6769, 0.5, 0.3815], ["O", "1b", 0.7797, 0.5, 0.8922], ["O", "2c", 0.2574, 0.2942, 0.9389], ["O", "2c", 0.2071, 0.2897, 0.4364], ["O", "2c", 0.7047, 0.2154, 0.1058], ["O", "2c", 0.709, 0.2103, 0.6034]], "relaxed_in": "r²SCAN+U (U = 2.4 eV on Ni and 1 eV on Cr)", "starting_structure": "a calculated one from the Materials Project"}, "ground_state": {"method": "r²SCAN+U", "program": "dft", "energy_above_hull_meV_per_atom": 46, "magnetic_order": "antiferromagnetic"}, "notes_on_the_results": {"notes": ["For one entry of the Born tensor of the site P1, r²SCAN+U gives 1.31 e and HSE06 gives 4.04 e. So large a difference is rare in our runs, and either calculation's Born charges may be far off, as may any figure that rests on them.", "Of the 3.93 that the ions add to the mean permittivity, 0.48 comes from the vibration at 431 cm⁻¹ (kinetic energy 54% Cr and 38% O). The lowest vibration that adds 0.1 or more is at 249 cm⁻¹ (69% O, 15% Cr and 13% P), and adds 0.23. The polar vibrations' mean frequency, weighted by what each adds and taken over inverse squares, is 373 cm⁻¹. That leaves out those under 178 cm⁻¹, which together add only 0.08.", "The lowest optical vibration's kinetic energy is 43% O, 24% Cr, 19% P and 14% Ni, and the highest one's 60% O and 40% P.", "Where the gap without exact exchange is narrow or closed, as it is here, HSE06's electronic permittivity can be far off.", "Whether it has a gap depends on its magnetic state, since it is a metal in at least one other that was tried.", "A comparison in PBEsol, with a U of 2.8 eV on Cr and 6.2 eV on Ni, on the crystal relaxed again, gave no result. In PBEsol+U the least direct gap is only 0.21 eV, under our limit of 0.3 eV, below which the response to a field may not be converged. That relaxation, and any run in PBEsol with phonons or Berry phases, count in this record's times, but not in its values."]}, "run_times": {"this_property": ["r²SCAN+U finite-difference Γ-point phonons with their ground state (48 atoms, 96 k-points, spin-polarised): 5.3 h on 16 vCPUs (Intel Xeon).", "r²SCAN+U single point with Berry-phase polarisation, 89 runs (48 atoms, 112 k-points, spin-polarised): 52 s to 8.9 min each on 16 vCPUs, summing to 4.4 h.", "HSE06 single point (48 atoms, 16 k-points, spin-polarised): 40 min on 16 vCPUs (Intel Xeon).", "HSE06 DFPT permittivity and Born charges with their ground state (48 atoms, 16 k-points, further k-points of its own for the field's response, spin-polarised): 20 min on 32 vCPUs (Intel Xeon).", "PBEsol+U single point, 8 runs (48 atoms, spin-polarised): from 12 s to 2.0 min (both of those: 24 k-points) on 16 vCPUs, summing to 5.2 min.", "PBEsol+U search for the lowest filling of the orbitals (48 atoms, 9 k-points, spin-polarised, light settings): 3.0 min on 4 vCPUs (AMD EPYC).", "PBEsol+U relaxation (48 atoms, 45 k-points, spin-polarised, 7 steps): 1.8 min on 16 vCPUs (Intel Xeon).", "PBEsol+U single point with band energies, 3 runs (48 atoms, 96 k-points, spin-polarised): from 33 s (bands at 10 k-points) to 3.7 min (bands at 50 k-points) on 16 vCPUs, summing to 7.0 min.", "Together these used 180 vCPU-hours."]}}